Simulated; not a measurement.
{"material": "amorphous MgSiO₃ on Ge₇Sn", "family": "amorphous insulators on silicon, germanium and other cubic channels", "design": {"channel": "Ge7Sn", "host": "Mg", "guest": "Si", "share": 0.5, "nitrogen": 0}, "what": "one periodic stack of amorphous MgSiO₃ and Ge₇Sn(001), with two interfaces", "formula": "Mg31Sn12Ge76O109Si31", "method": "A stack is periodic, with two abrupt interfaces on Ge₇Sn(001), and has no native oxide, interlayer, hydrogen or fixed charge. The insulator has just enough extra anions to take the electrons of the faces' cut bonds. The channel is an unstrained, ordered cell of eight atoms, and not a random alloy. The insulator was melted and quenched between the faces by the learned potential PET-MAD, with every mass set to 25 u, under restraints that keep the channel whole, its back bonds free of anions, the anions apart and the film unpolarised. Then r²SCAN relaxed it for up to about eight steps at one k-point, with the channel's inner planes held, and lined up the two sides by the potentials at their atoms. The insulator's edges are medians over 6 cells of the glass alone, which PET-MAD quenched and r²SCAN relaxed. They are from PBE0 with 1/ε∞ of exact exchange, in one snapshot of PET-MAD's zero-point and 300 K vibrations. The channel's edges are HSE06's at r²SCAN's lattice, with the valence edge raised as spin–orbit coupling raises r²SCAN's. The code is our DFT code, but for the channel's lattice and spin–orbit shift and the glass's ε∞, which are VASP's.", "check_against_measurements": {"summary": "This method failed its check, against internal photoemission from one group on 12 channels and photoemission from seven groups on silicon. Between channels, a change in the insulator's conduction edge over the channel's valence edge was 0.68 eV off (root mean square), where 0.5 was allowed and predicting no change gives 0.70. A change of insulator was 0.69 eV off for electrons, against 0.64, and 0.87 for holes, against 0.92. Without silica, both were about twice as far off as predicting no change. Against internal photoemission, the conduction edges of insulators other than silica lay 0.5 eV too low on silicon, on average, and 0.5 eV too high on germanium. Barriers for holes were 0.7 eV too high on average, and Al₂O₃'s and HfO₂'s on silicon 0.9 to 2.3 eV too high. Nine of the alloy channels weren't compared, SiGe among them. The channel's gap, which the barrier for electrons subtracts, is unchecked, as are the density, the permittivity and the bonds.", "properties": {}}, "caveats": ["The potential feels no long-range field, and it sets where the ions near the interface end up, and so the interface's dipole. Melting eight pairs again in r²SCAN moved their mean barriers by up to 0.7 eV, and the standard errors leave that out.", "A stack has a gap if r²SCAN gives it over 0.3 eV at its one k-point. The others are averaged in, and the mean is unsound if they are the majority.", "By our own rule, a cell is partly crystallised if its cations' strongest Bragg peak is over half a perfect crystal's. Glassy ones have 0.15 to 0.4 of it, and some lie between.", "The hybrid's gaps of these glasses can miss those of real films by about 2 eV either way. Silica's is 9.9 eV against a measured 8.9 (Afanas'ev and Stesmans, 2000)."], "caution": "Some of these results are doubtful; see the notes after them.", "this_stack": {"electron_barrier_ev": 4.183, "hole_barrier_ev": 3.659, "r2scan_gap_at_one_k_point_ev": 0.781}, "mean_of_all_stacks": {"electron_barrier_ev": 3.908, "hole_barrier_ev": 3.934, "percent_with_a_gap": 70.0}, "partly_crystallised": false, "strongest_bragg_peak_of_the_cations": 0.165, "mean_atom_of_the_channel_faces": {"bonds_to_insulator_anions": 2.062, "bonds_to_insulator_cations": 0.062, "bonds_along_the_face": 0.0, "share_with_under_four_bonds": 0.125}, "largest_force_left_ev_angstrom": 0.106, "quench_ps": 14.4, "structure_from_learned_potential": {"lattice_angstrom": [[11.592, 0.0, 0.0], [0.0, 11.592, 0.0], [0.0, 0.0, 32.814]], "sites_fractional": [["Ge", 0.0127, 0.9838, 0.4384], ["Ge", 0.277, 0.2923, 0.4424], ["Ge", 0.0131, 0.5022, 0.4494], ["Ge", 0.2134, 0.7202, 0.4432], ["Ge", 0.5713, 0.9971, 0.4552], ["Ge", 0.7242, 0.2388, 0.4448], ["Ge", 0.5193, 0.4908, 0.4573], ["Ge", 0.7969, 0.7866, 0.4399], ["Ge", 0.1349, 0.3918, 0.3985], ["Sn", 0.3704, 0.1096, 0.4071], ["Ge", 0.1249, 0.8593, 0.3945], ["Sn", 0.3871, 0.6134, 0.4056], ["Ge", 0.6109, 0.3759, 0.4002], ["Sn", 0.8832, 0.1347, 0.4012], ["Ge", 0.6444, 0.8805, 0.3971], ["Sn", 0.8761, 0.6111, 0.3993], ["Ge", 0.0113, 0.2618, 0.355], ["Ge", 0.2447, 0.9908, 0.3545], ["Ge", 0.9968, 0.7455, 0.3519], ["Ge", 0.2548, 0.507, 0.3528], ["Ge", 0.4998, 0.2426, 0.3559], ["Ge", 0.7569, 0.007, 0.3525], ["Ge", 0.5037, 0.7556, 0.3571], ["Ge", 0.7385, 0.49, 0.3544], ["Ge", 0.125, 0.125, 0.3106], ["Ge", 0.375, 0.375, 0.3106], ["Ge", 0.125, 0.625, 0.3106], ["Ge", 0.375, 0.875, 0.3106], ["Ge", 0.625, 0.125, 0.3106], ["Ge", 0.875, 0.375, 0.3106], ["Ge", 0.625, 0.625, 0.3106], ["Ge", 0.875, 0.875, 0.3106], ["Ge", 0.0041, 0.9959, 0.2679], ["Ge", 0.2459, 0.2541, 0.2679], ["Ge", 0.0041, 0.4959, 0.2679], ["Ge", 0.2459, 0.7541, 0.2679], ["Ge", 0.5041, 0.9959, 0.2679], ["Ge", 0.7459, 0.2541, 0.2679], ["Ge", 0.5041, 0.4959, 0.2679], ["Ge", 0.7459, 0.7541, 0.2679], ["Ge", 0.125, 0.375, 0.2223], ["Sn", 0.375, 0.125, 0.2223], ["Ge", 0.125, 0.875, 0.2223], ["Sn", 0.375, 0.625, 0.2223], ["Ge", 0.625, 0.375, 0.2223], ["Sn", 0.875, 0.125, 0.2223], ["Ge", 0.625, 0.875, 0.2223], ["Sn", 0.875, 0.625, 0.2223], ["Ge", 0.0041, 0.2541, 0.1766], ["Ge", 0.2459, 0.9959, 0.1766], ["Ge", 0.0041, 0.7541, 0.1766], ["Ge", 0.2459, 0.4959, 0.1766], ["Ge", 0.5041, 0.2541, 0.1766], ["Ge", 0.7459, 0.9959, 0.1766], ["Ge", 0.5041, 0.7541, 0.1766], ["Ge", 0.7459, 0.4959, 0.1766], ["Ge", 0.125, 0.125, 0.1339], ["Ge", 0.375, 0.375, 0.1339], ["Ge", 0.125, 0.625, 0.1339], ["Ge", 0.375, 0.875, 0.1339], ["Ge", 0.625, 0.125, 0.1339], ["Ge", 0.875, 0.375, 0.1339], ["Ge", 0.625, 0.625, 0.1339], ["Ge", 0.875, 0.875, 0.1339], ["Ge", 0.9906, 0.0061, 0.0921], ["Ge", 0.2481, 0.259, 0.0933], ["Ge", 0.0065, 0.4974, 0.091], ["Ge", 0.2433, 0.7587, 0.0882], ["Ge", 0.5123, 0.9898, 0.0906], ["Ge", 0.7434, 0.2559, 0.0875], ["Ge", 0.5032, 0.4921, 0.0902], ["Ge", 0.7511, 0.7563, 0.0904], ["Ge", 0.139, 0.3857, 0.0482], ["Sn", 0.3899, 0.137, 0.0511], ["Ge", 0.1117, 0.894, 0.0473], ["Sn", 0.3855, 0.6308, 0.0445], ["Ge", 0.6105, 0.3643, 0.0402], ["Sn", 0.8712, 0.1272, 0.0392], ["Ge", 0.6491, 0.8891, 0.0426], ["Sn", 0.8907, 0.6371, 0.0449], ["Ge", 0.0391, 0.2477, 0.0049], ["Ge", 0.2284, 0.0388, 0.0107], ["Ge", 0.9797, 0.8005, 0.9963], ["Ge", 0.2538, 0.5047, 0.998], ["Ge", 0.5178, 0.2043, 0.9892], ["Ge", 0.7544, 0.0089, 0.9824], ["Ge", 0.5428, 0.7431, 0.003], ["Ge", 0.726, 0.5215, 0.0095], ["O", 0.2662, 0.2866, 0.6561], ["Si", 0.1198, 0.6104, 0.8081], ["O", 0.6463, 0.312, 0.5678], ["O", 0.5673, 0.9684, 0.7885], ["O", 0.7664, 0.0005, 0.666], ["O", 0.7908, 0.4771, 0.9626], ["O", 0.3335, 0.1302, 0.6042], ["O", 0.6351, 0.1677, 0.8861], ["O", 0.4348, 0.7967, 0.719], ["Mg", 0.1946, 0.6714, 0.6308], ["Mg", 0.6307, 0.1892, 0.5273], ["O", 0.3802, 0.8795, 0.8237], ["O", 0.8665, 0.1668, 0.8737], ["O", 0.7086, 0.3783, 0.7612], ["Mg", 0.6464, 0.6776, 0.5937], ["Si", 0.3566, 0.4092, 0.5249], ["O", 0.4387, 0.092, 0.8438], ["O", 0.4819, 0.4499, 0.5418], ["Si", 0.7264, 0.8658, 0.5235], ["Mg", 0.8374, 0.3835, 0.7042], ["Si", 0.4636, 0.6627, 0.7322], ["O", 0.9593, 0.9849, 0.7044], ["Mg", 0.4979, 0.8037, 0.6632], ["O", 0.5699, 0.6198, 0.828], ["O", 0.3053, 0.9321, 0.9834], ["Mg", 0.8366, 0.838, 0.7549], ["Mg", 0.5957, 0.4801, 0.6792], ["Si", 0.9579, 0.6718, 0.6101], ["O", 0.1524, 0.5996, 0.9054], ["O", 0.2662, 0.0772, 0.5287], ["Si", 0.3661, 0.8687, 0.9449], ["Mg", 0.2649, 0.2622, 0.9388], ["Si", 0.0704, 0.8716, 0.8202], ["O", 0.9661, 0.6564, 0.561], ["Si", 0.6679, 0.6545, 0.7938], ["Mg", 0.8593, 0.5363, 0.5394], ["Mg", 0.9758, 0.2118, 0.7489], ["Mg", 0.3374, 0.4516, 0.7915], ["O", 0.6227, 0.1662, 0.6423], ["Mg", 0.3274, 0.7268, 0.8098], ["O", 0.8204, 0.7522, 0.7058], ["O", 0.6402, 0.4011, 0.8383], ["O", 0.2918, 0.4296, 0.9543], ["Si", 0.8327, 0.0527, 0.705], ["Mg", 0.3446, 0.955, 0.7186], ["Si", 0.4372, 0.9961, 0.8063], ["O", 0.345, 0.764, 0.636], ["Mg", 0.4592, 0.2669, 0.835], ["O", 0.7067, 0.0207, 0.5925], ["O", 0.6312, 0.96, 0.5038], ["O", 0.9851, 0.3754, 0.7361], ["O", 0.2587, 0.507, 0.6273], ["O", 0.4612, 0.5792, 0.6918], ["O", 0.6575, 0.8158, 0.5612], ["Si", 0.2638, 0.1461, 0.6474], ["O", 0.563, 0.3237, 0.7048], ["Si", 0.624, 0.0418, 0.7519], ["O", 0.5453, 0.9425, 0.6333], ["Si", 0.1113, 0.4371, 0.7374], ["Mg", 0.0302, 0.1553, 0.6005], ["Si", 0.7596, 0.1583, 0.9054], ["O", 0.2432, 0.7812, 0.4904], ["Mg", 0.8699, 0.6902, 0.8424], ["Si", 0.1895, 0.4019, 0.6486], ["O", 0.7706, 0.5541, 0.8026], ["O", 0.149, 0.7519, 0.8072], ["O", 0.1673, 0.6309, 0.9851], ["Si", 0.7505, 0.4157, 0.8079], ["O", 0.2408, 0.5629, 0.8279], ["O", 0.1769, 0.2394, 0.4784], ["Mg", 0.913, 0.2829, 0.5285], ["O", 0.3339, 0.2836, 0.5456], ["O", 0.7544, 0.7623, 0.7996], ["Si", 0.9543, 0.4131, 0.6167], ["Mg", 0.4195, 0.5631, 0.6319], ["O", 0.7478, 0.7622, 0.4907], ["O", 0.9131, 0.4022, 0.5704], ["O", 0.7848, 0.2591, 0.9401], ["Mg", 0.1672, 0.6395, 0.527], ["O", 0.693, 0.5378, 0.5604], ["O", 0.7838, 0.0311, 0.9284], ["O", 0.8363, 0.9475, 0.5367], ["O", 0.1705, 0.9164, 0.7086], ["O", 0.0782, 0.3414, 0.6226], ["O", 0.2388, 0.7068, 0.5734], ["O", 0.0064, 0.5852, 0.8341], ["O", 0.9016, 0.4293, 0.8989], ["Si", 0.6512, 0.0301, 0.64], ["Mg", 0.5426, 0.9462, 0.5717], ["O", 0.9663, 0.8352, 0.85], ["Si", 0.586, 0.3066, 0.753], ["Si", 0.365, 0.7558, 0.5854], ["O", 0.9023, 0.1406, 0.7935], ["O", 0.058, 0.2437, 0.8377], ["Mg", 0.7194, 0.6072, 0.9252], ["O", 0.8679, 0.8831, 0.9728], ["Mg", 0.4993, 0.1744, 0.6828], ["Si", 0.8433, 0.0267, 0.5783], ["O", 0.8514, 0.1881, 0.7076], ["O", 0.5993, 0.6545, 0.7505], ["O", 0.0464, 0.7789, 0.9458], ["Mg", 0.2503, 0.1907, 0.7705], ["O", 0.3953, 0.8715, 0.559], ["O", 0.1022, 0.0214, 0.4812], ["Si", 0.7611, 0.671, 0.6732], ["O", 0.2837, 0.2666, 0.8241], ["O", 0.4726, 0.6661, 0.586], ["Si", 0.1457, 0.1321, 0.508], ["O", 0.9855, 0.3403, 0.9663], ["O", 0.6474, 0.639, 0.9833], ["O", 0.1427, 0.4624, 0.6898], ["O", 0.4163, 0.9949, 0.4569], ["O", 0.049, 0.7601, 0.6317], ["Mg", 0.3221, 0.9192, 0.5078], ["O", 0.8613, 0.3461, 0.8217], ["O", 0.7556, 0.533, 0.6864], ["O", 0.9022, 0.8896, 0.4555], ["O", 0.2749, 0.7703, 0.9293], ["O", 0.6228, 0.1763, 0.7662], ["Mg", 0.743, 0.2573, 0.6127], ["O", 0.76, 0.9959, 0.7444], ["O", 0.1069, 0.5609, 0.7617], ["O", 0.1609, 0.1635, 0.9815], ["O", 0.555, 0.4617, 0.6201], ["O", 0.112, 0.1104, 0.7476], ["O", 0.6088, 0.0872, 0.9738], ["O", 0.3592, 0.052, 0.7693], ["Si", 0.5953, 0.4417, 0.5727], ["Si", 0.1838, 0.2564, 0.859], ["Si", 0.3628, 0.1519, 0.5575], ["O", 0.9509, 0.9956, 0.6067], ["O", 0.3878, 0.3746, 0.4738], ["O", 0.2262, 0.1593, 0.8914], ["O", 0.1382, 0.0895, 0.6407], ["Mg", 0.0434, 0.4871, 0.8815], ["Mg", 0.0546, 0.9289, 0.6508], ["O", 0.0569, 0.1805, 0.5408], ["Si", 0.9194, 0.2182, 0.8321], ["O", 0.431, 0.211, 0.9451], ["O", 0.3795, 0.6171, 0.7679], ["Si", 0.0758, 0.9798, 0.7362], ["O", 0.2539, 0.4957, 0.5241], ["O", 0.3458, 0.0958, 0.6823], ["O", 0.4897, 0.1057, 0.5467], ["O", 0.1052, 0.621, 0.4667], ["O", 0.0138, 0.9017, 0.7732], ["O", 0.5576, 0.0338, 0.7095], ["Si", 0.5561, 0.5046, 0.8583], ["O", 0.7697, 0.2502, 0.4957], ["O", 0.4276, 0.4452, 0.8548], ["O", 0.2141, 0.36, 0.7564], ["O", 0.8556, 0.1687, 0.5749], ["O", 0.4863, 0.8055, 0.958], ["Si", 0.1608, 0.6933, 0.9402], ["O", 0.3913, 0.9617, 0.9105], ["O", 0.8247, 0.6863, 0.626], ["O", 0.4753, 0.3407, 0.7799], ["O", 0.9941, 0.5432, 0.6291], ["Si", 0.8677, 0.3726, 0.9404], ["Mg", 0.2874, 0.4986, 0.888], ["Mg", 0.2841, 0.0106, 0.8672], ["O", 0.6325, 0.7033, 0.6551], ["O", 0.9415, 0.4478, 0.4919], ["Mg", 0.5022, 0.0894, 0.906], ["O", 0.8165, 0.7091, 0.8975], ["O", 0.1763, 0.3732, 0.8862], ["O", 0.1521, 0.9692, 0.836], ["Mg", 0.9013, 0.8456, 0.9092], ["O", 0.5874, 0.5379, 0.9031], ["O", 0.8565, 0.3513, 0.6442], ["O", 0.5967, 0.1501, 0.4597]]}, "structure_after_r2scan": {"lattice_angstrom": [[11.592, 0.0, 0.0], [0.0, 11.592, 0.0], [0.0, 0.0, 32.814]], "sites_fractional": [["Ge", 0.0118, 0.9823, 0.4378], ["Ge", 0.2773, 0.2925, 0.4414], ["Ge", 0.0173, 0.5101, 0.4491], ["Ge", 0.2178, 0.7246, 0.4396], ["Ge", 0.5685, 0.9959, 0.4547], ["Ge", 0.7238, 0.2399, 0.4434], ["Ge", 0.5195, 0.4913, 0.456], ["Ge", 0.7972, 0.7861, 0.4407], ["Ge", 0.1365, 0.3949, 0.3982], ["Sn", 0.3703, 0.1138, 0.4056], ["Ge", 0.1256, 0.8628, 0.3931], ["Sn", 0.3887, 0.6141, 0.4044], ["Ge", 0.6121, 0.3736, 0.3996], ["Sn", 0.8847, 0.1353, 0.4014], ["Ge", 0.6453, 0.8813, 0.3973], ["Sn", 0.8762, 0.6129, 0.3991], ["Ge", 0.0125, 0.2632, 0.3545], ["Ge", 0.2463, 0.993, 0.3533], ["Ge", 0.9973, 0.7469, 0.3513], ["Ge", 0.2562, 0.5083, 0.3519], ["Ge", 0.5016, 0.2439, 0.3549], ["Ge", 0.7577, 0.007, 0.3524], ["Ge", 0.5053, 0.7558, 0.3562], ["Ge", 0.7388, 0.4899, 0.3537], ["Ge", 0.125, 0.125, 0.3106], ["Ge", 0.375, 0.375, 0.3106], ["Ge", 0.125, 0.625, 0.3106], ["Ge", 0.375, 0.875, 0.3106], ["Ge", 0.625, 0.125, 0.3106], ["Ge", 0.875, 0.375, 0.3106], ["Ge", 0.625, 0.625, 0.3106], ["Ge", 0.875, 0.875, 0.3106], ["Ge", 0.0041, 0.9959, 0.2679], ["Ge", 0.2459, 0.2541, 0.2679], ["Ge", 0.0041, 0.4959, 0.2679], ["Ge", 0.2459, 0.7541, 0.2679], ["Ge", 0.5041, 0.9959, 0.2679], ["Ge", 0.7459, 0.2541, 0.2679], ["Ge", 0.5041, 0.4959, 0.2679], ["Ge", 0.7459, 0.7541, 0.2679], ["Ge", 0.125, 0.375, 0.2223], ["Sn", 0.375, 0.125, 0.2223], ["Ge", 0.125, 0.875, 0.2223], ["Sn", 0.375, 0.625, 0.2223], ["Ge", 0.625, 0.375, 0.2223], ["Sn", 0.875, 0.125, 0.2223], ["Ge", 0.625, 0.875, 0.2223], ["Sn", 0.875, 0.625, 0.2223], ["Ge", 0.0041, 0.2541, 0.1766], ["Ge", 0.2459, 0.9959, 0.1766], ["Ge", 0.0041, 0.7541, 0.1766], ["Ge", 0.2459, 0.4959, 0.1766], ["Ge", 0.5041, 0.2541, 0.1766], ["Ge", 0.7459, 0.9959, 0.1766], ["Ge", 0.5041, 0.7541, 0.1766], ["Ge", 0.7459, 0.4959, 0.1766], ["Ge", 0.125, 0.125, 0.1339], ["Ge", 0.375, 0.375, 0.1339], ["Ge", 0.125, 0.625, 0.1339], ["Ge", 0.375, 0.875, 0.1339], ["Ge", 0.625, 0.125, 0.1339], ["Ge", 0.875, 0.375, 0.1339], ["Ge", 0.625, 0.625, 0.1339], ["Ge", 0.875, 0.875, 0.1339], ["Ge", 0.991, 0.0029, 0.0924], ["Ge", 0.2485, 0.2569, 0.0936], ["Ge", 0.0054, 0.4953, 0.0918], ["Ge", 0.2427, 0.7552, 0.0883], ["Ge", 0.5113, 0.9885, 0.0908], ["Ge", 0.7414, 0.2556, 0.0882], ["Ge", 0.4998, 0.4928, 0.0906], ["Ge", 0.7509, 0.7531, 0.0906], ["Ge", 0.1296, 0.3747, 0.0492], ["Sn", 0.3764, 0.1236, 0.0505], ["Ge", 0.1026, 0.8802, 0.0478], ["Sn", 0.3707, 0.6169, 0.0427], ["Ge", 0.5985, 0.3558, 0.0422], ["Sn", 0.8627, 0.1182, 0.0405], ["Ge", 0.6369, 0.875, 0.0429], ["Sn", 0.8798, 0.6219, 0.0443], ["Ge", 0.0262, 0.2381, 0.0065], ["Ge", 0.2133, 0.0253, 0.0109], ["Ge", 0.9695, 0.7832, 0.9983], ["Ge", 0.2368, 0.4867, 0.9976], ["Ge", 0.5003, 0.1867, 0.9887], ["Ge", 0.7452, 0.9912, 0.9882], ["Ge", 0.5268, 0.7321, 0.0032], ["Ge", 0.7102, 0.5105, 0.0114], ["O", 0.2473, 0.2985, 0.6504], ["Si", 0.0853, 0.5975, 0.8071], ["O", 0.6308, 0.3235, 0.5676], ["O", 0.5348, 0.9584, 0.7857], ["O", 0.7439, 0.9922, 0.6614], ["O", 0.768, 0.4578, 0.9644], ["O", 0.3284, 0.1355, 0.6037], ["O", 0.6177, 0.1361, 0.8922], ["O", 0.4017, 0.7908, 0.7195], ["Mg", 0.1733, 0.6935, 0.6295], ["Mg", 0.6226, 0.2054, 0.5257], ["O", 0.345, 0.8742, 0.8217], ["O", 0.8439, 0.1445, 0.876], ["O", 0.6761, 0.3529, 0.7625], ["Mg", 0.6304, 0.691, 0.5992], ["Si", 0.3505, 0.4133, 0.5231], ["O", 0.4124, 0.0837, 0.8412], ["O", 0.4713, 0.4632, 0.5401], ["Si", 0.7237, 0.8631, 0.5236], ["Mg", 0.8131, 0.382, 0.7015], ["Si", 0.4315, 0.6572, 0.7307], ["O", 0.9298, 0.9811, 0.703], ["Mg", 0.4848, 0.8322, 0.6671], ["O", 0.5364, 0.5985, 0.8289], ["O", 0.2876, 0.9231, 0.981], ["Mg", 0.8002, 0.8346, 0.7612], ["Mg", 0.5667, 0.4803, 0.6786], ["Si", 0.9266, 0.685, 0.613], ["O", 0.127, 0.5852, 0.9051], ["O", 0.2595, 0.0872, 0.5277], ["Si", 0.348, 0.8531, 0.9439], ["Mg", 0.2462, 0.2423, 0.938], ["Si", 0.0343, 0.8597, 0.8197], ["O", 0.9169, 0.6827, 0.5644], ["Si", 0.6336, 0.6365, 0.7947], ["Mg", 0.8351, 0.5571, 0.5391], ["Mg", 0.9347, 0.2026, 0.75], ["Mg", 0.3051, 0.4491, 0.7855], ["O", 0.6092, 0.1662, 0.6426], ["Mg", 0.2898, 0.7233, 0.8057], ["O", 0.7925, 0.7438, 0.7139], ["O", 0.6061, 0.3793, 0.8389], ["O", 0.2694, 0.4082, 0.9542], ["Si", 0.8019, 0.0443, 0.7022], ["Mg", 0.3116, 0.9519, 0.7149], ["Si", 0.4048, 0.9884, 0.8034], ["O", 0.3186, 0.8041, 0.6363], ["Mg", 0.4146, 0.2594, 0.8312], ["O", 0.6948, 0.0416, 0.5861], ["O", 0.6146, 0.9411, 0.5027], ["O", 0.9539, 0.3646, 0.7357], ["O", 0.2316, 0.5241, 0.6283], ["O", 0.4294, 0.5733, 0.691], ["O", 0.66, 0.8203, 0.5632], ["Si", 0.2486, 0.1571, 0.6447], ["O", 0.5317, 0.3261, 0.7016], ["Si", 0.5836, 0.0202, 0.7454], ["O", 0.5349, 0.9457, 0.6251], ["Si", 0.0793, 0.4276, 0.7355], ["Mg", 0.0173, 0.17, 0.5976], ["Si", 0.7432, 0.134, 0.9099], ["O", 0.2533, 0.7851, 0.4868], ["Mg", 0.8367, 0.676, 0.844], ["Si", 0.1656, 0.4117, 0.6459], ["O", 0.7343, 0.5335, 0.8022], ["O", 0.1118, 0.7398, 0.8062], ["O", 0.1465, 0.6098, 0.9851], ["Si", 0.716, 0.3951, 0.8084], ["O", 0.2076, 0.5502, 0.8259], ["O", 0.1711, 0.2454, 0.4762], ["Mg", 0.9074, 0.303, 0.5256], ["O", 0.3276, 0.2917, 0.5462], ["O", 0.7177, 0.7447, 0.8033], ["Si", 0.9325, 0.4252, 0.6142], ["Mg", 0.3965, 0.5695, 0.6311], ["O", 0.7529, 0.758, 0.492], ["O", 0.8906, 0.4192, 0.5679], ["O", 0.7705, 0.2368, 0.9437], ["Mg", 0.189, 0.6524, 0.5223], ["O", 0.6739, 0.5528, 0.5628], ["O", 0.773, 0.0096, 0.9339], ["O", 0.8255, 0.9598, 0.5322], ["O", 0.14, 0.9171, 0.7078], ["O", 0.0576, 0.3539, 0.6178], ["O", 0.2284, 0.7203, 0.573], ["O", 0.9739, 0.5715, 0.8342], ["O", 0.8756, 0.41, 0.9005], ["Si", 0.6382, 0.0333, 0.6327], ["Mg", 0.5357, 0.9495, 0.5643], ["O", 0.9295, 0.8228, 0.8491], ["Si", 0.5502, 0.2982, 0.7491], ["Si", 0.3495, 0.7793, 0.5878], ["O", 0.8613, 0.125, 0.7942], ["O", 0.0246, 0.2237, 0.8376], ["Mg", 0.6956, 0.5841, 0.9258], ["O", 0.8531, 0.8625, 0.9776], ["Mg", 0.483, 0.1637, 0.6827], ["Si", 0.8335, 0.0419, 0.5731], ["O", 0.8171, 0.1801, 0.7061], ["O", 0.5646, 0.6432, 0.7516], ["O", 0.0313, 0.765, 0.9473], ["Mg", 0.2175, 0.1839, 0.7662], ["O", 0.3835, 0.8835, 0.5564], ["O", 0.1009, 0.0249, 0.4804], ["Si", 0.7329, 0.6714, 0.679], ["O", 0.2461, 0.2494, 0.8215], ["O", 0.4551, 0.6873, 0.5918], ["Si", 0.1395, 0.1395, 0.5065], ["O", 0.9673, 0.3304, 0.9687], ["O", 0.6314, 0.6263, 0.9844], ["O", 0.1085, 0.455, 0.688], ["O", 0.4136, 0.9995, 0.4553], ["O", 0.0233, 0.7717, 0.6325], ["Mg", 0.3145, 0.9304, 0.505], ["O", 0.8271, 0.3281, 0.8241], ["O", 0.7264, 0.5304, 0.6884], ["O", 0.9064, 0.8842, 0.4556], ["O", 0.2602, 0.7477, 0.9321], ["O", 0.5694, 0.1589, 0.7513], ["Mg", 0.7276, 0.2618, 0.6109], ["O", 0.7227, 0.986, 0.7401], ["O", 0.0723, 0.5501, 0.7606], ["O", 0.1448, 0.1501, 0.9825], ["O", 0.5317, 0.4699, 0.6192], ["O", 0.0744, 0.1047, 0.7486], ["O", 0.6035, 0.0768, 0.9838], ["O", 0.3274, 0.0451, 0.7669], ["Si", 0.5799, 0.4532, 0.5729], ["Si", 0.1513, 0.2399, 0.8578], ["Si", 0.3568, 0.1589, 0.5568], ["O", 0.9351, 0.0096, 0.6037], ["O", 0.385, 0.3741, 0.4733], ["O", 0.2013, 0.1451, 0.8902], ["O", 0.1235, 0.1002, 0.6372], ["Mg", 0.0133, 0.4737, 0.8814], ["Mg", 0.0345, 0.9407, 0.6486], ["O", 0.0484, 0.1905, 0.5378], ["Si", 0.8859, 0.1993, 0.8333], ["O", 0.4123, 0.1845, 0.9448], ["O", 0.3448, 0.6107, 0.7659], ["Si", 0.0421, 0.9743, 0.7357], ["O", 0.2473, 0.499, 0.5205], ["O", 0.3204, 0.1073, 0.6827], ["O", 0.483, 0.1153, 0.5438], ["O", 0.1083, 0.6309, 0.4646], ["O", 0.9807, 0.8946, 0.7728], ["O", 0.5155, 0.9941, 0.7038], ["Si", 0.5252, 0.4841, 0.8593], ["O", 0.7614, 0.2704, 0.4939], ["O", 0.3962, 0.4264, 0.8556], ["O", 0.1851, 0.3534, 0.7538], ["O", 0.8461, 0.1836, 0.5704], ["O", 0.4716, 0.7984, 0.9584], ["Si", 0.1418, 0.6754, 0.9409], ["O", 0.3668, 0.9407, 0.9072], ["O", 0.7981, 0.6952, 0.6334], ["O", 0.4417, 0.3321, 0.7772], ["O", 0.9682, 0.5542, 0.6285], ["Si", 0.8471, 0.3545, 0.9427], ["Mg", 0.2549, 0.4846, 0.8836], ["Mg", 0.2539, 0.993, 0.8652], ["O", 0.6054, 0.7107, 0.6618], ["O", 0.9408, 0.4609, 0.4911], ["Mg", 0.4716, 0.0725, 0.9002], ["O", 0.7925, 0.6913, 0.9004], ["O", 0.1448, 0.3585, 0.8842], ["O", 0.1173, 0.9538, 0.837], ["Mg", 0.8726, 0.8311, 0.9114], ["O", 0.5617, 0.5159, 0.9039], ["O", 0.8396, 0.3559, 0.6421], ["O", 0.6034, 0.1459, 0.4615]]}, "definitions": "The barrier for holes is the channel's valence edge less the insulator's, and that for electrons is the insulator's conduction edge less the channel's. By our own rule, the glass's valence edge passes over one filled level for every 20 anions, which in oxides usually puts it 0.2 to 0.7 eV under the highest, and with nitrogen can put it further. Its conduction edge passes over up to as many empty levels that are spread over fewer than ten atoms.", "notes_on_the_results": {"caveats": ["The channel has next to no gap in this calculation, and any that the real one has would lower the barrier for electrons."]}, "run_times": ["r²SCAN and HSE06 on the channel's crystal in our DFT code (8 atoms): 55 s on 16 vCPUs (Intel Xeon).", "melt, quench and vibrations of the glass with PET-MAD, 6 runs (120 atoms): 3,242 to 4,259 s each on 4 vCPUs (AMD EPYC).", "r²SCAN relaxation of the glass in our DFT code, 6 runs (120 atoms): 161 to 710 s each on 16 vCPUs (Intel Xeon).", "levels of the glass in our DFT code, once with HSE06 and twice with dielectric-dependent PBE0, 6 runs (120 atoms): 285 to 844 s each on 16 vCPUs (AMD EPYC, Intel Xeon).", "melt and quench of the insulator on the channel with PET-MAD, 10 runs (259 atoms): 1,016 to 1,656 s each on 16 vCPUs (AMD EPYC).", "r²SCAN relaxation of the stack in our DFT code, 10 runs (259 atoms): 258 to 448 s each on 16 vCPUs (AMD EPYC, Intel Xeon)."]}